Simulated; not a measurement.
{"formula": "Sr2Pd3Ag", "space_group": "R-3m", "property": "electron–phonon coupling and superconductivity", "method": {"name": "Harmonic phonons and their coupling to the electrons by linear response in r²SCAN, without spin–orbit coupling, and then the isotropic Eliashberg equations, with an assumed μ* of 0.13, the conventional value (arXiv:cond-mat/9604124), which we take at the phonons' root mean square energy", "program": "dft", "known_error": "In our tests on 39 superconductors it gave 0.3 to 5.5 times the measured transition temperature, and typically 1.3 times, on 20 its λ was typically 1.5 times the value inferred from experiment, and a few metals that hardly superconduct, or don't, got transitions of up to 12 K."}, "notes": ["The mesh of phonons stands for a supercell 11 Å wide. The electrons' smearing of 0.4 eV, with which the phonons were calculated, can hide a weak charge-density wave. For the sums over the Fermi surface, the phonons and their coupling were interpolated onto a much denser mesh.", "A transition temperature of zero means that none was found down to 0.1 K."], "values": {"electron_phonon_coupling_lambda": 0.16, "lambda_by_the_element_that_moves": {"Sr": 0.05, "Pd": 0.08, "Ag": 0.02}, "three_lowest_branches_share_of_lambda_percent": 30, "most_strongly_coupled_share_of_the_zone_that_gives_half_of_lambda_percent": 46, "superconducting_temperature_K": 0.0, "superconducting_temperature_at_other_mu_star_K": {"0.10": 0, "0.16": 0}, "superconducting_temperature_anisotropic_K": 0.0, "sommerfeld_coefficient_with_phonon_enhancement_mJ_per_K2_per_mol_of_formula_units": 6.1, "states_of_both_spins_at_fermi_level_per_eV_per_atom": 0.37, "plasma_energy_eV": 4.0, "root_mean_square_fermi_speed_1e6_m_per_s": 0.58, "coupling_weighted_logarithmic_mean_phonon_energy_meV": 11, "coupling_weighted_root_mean_square_phonon_energy_meV": 12, "lambda_times_mean_square_phonon_energy_meV2": 24, "phonon_energy_below_which_half_of_lambda_lies_meV": 11, "highest_phonon_energy_meV": 25}, "structure": {"cell": {"a": 5.684, "c": 13.494}, "sites": [["Sr", "6c", 0, 0, 0.3755], ["Pd", "9d", 0.5, 0, 0.5], ["Ag", "3a", 0, 0, 0]], "relaxed_in": "r²SCAN", "starting_structure": "a guess, made by putting other elements into another crystal's structure, and relaxing or resizing it with learned potentials"}, "ground_state": {"method": "r²SCAN", "program": "dft", "energy_above_hull_meV_per_atom": 1, "magnetic_order": "none"}, "notes_on_the_results": {"notes": ["With an eighth of the points on the mesh for the Fermi surface, λ comes out within 1%. The full mesh's density of states is within 3% of the converged one. The phonons' own mesh wasn't refined."]}, "run_times": {"this_property": ["r²SCAN single point, 2 runs (6 atoms): 6 s (4×4×4 k-mesh) and 18 s (9×9×9 k-mesh) on 4 vCPUs (Intel Xeon).", "r²SCAN relaxation (6 atoms, 7×7×7 k-mesh, 2 steps): 14 s on 4 vCPUs (Intel Xeon).", "r²SCAN DFPT electron–phonon coupling with its ground state, Boltzmann resistivity and Eliashberg equations (6 atoms, 6×6×6 k-mesh, 2×2×2 q-mesh, 16×16×16 fine k- and q-mesh): 18 min on 16 vCPUs (Intel Xeon).", "Together these used 4.8 vCPU-hours."]}}